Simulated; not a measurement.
{"film": "Co", "face": "Co(0001)", "precursor": "CoCl2", "co_reactants": ["SiH4"], "about": "A calculated cycle of thermal atomic layer deposition (ALD), in growth on one face of the film itself, so it says nothing of nucleation on another material. Its values are calculated, and use a measurement only where they say so. The precursor and the process may never have been tried, and volatility wasn't calculated. * marks an adsorbed species, (g) a gas and (s) a solid. Formulas show which atoms are joined, and no multiple bonds.", "caveat": "In rev-vdW-DF2's tests of this slab with Cl, CO and an adatom, a finer k-mesh than the energies' moved an energy of adsorption by up to 0.02 eV (1.2%), a wider cell (where the site was the same) by 0.01 eV (0.7%), and more held layers by 0.02 eV (0.9%), where the percentages are of those energies' mean size. r²SCAN+rVV10 makes the clean slab a stronger magnet than rev-vdW-DF2 does (1.80 μB an atom against 1.67), and can stand apart on it: counted from CH₄ and H₂, it puts a C atom 0.67 eV higher, against at most 0.13 on the pure metals without spin.", "series": ["Thermal ALD on Co(0001) with SiH4, in which the metal's precursor changes", "Thermal ALD on Co(0001) from CoCl2, in which the co-reactant changes", "Thermal ALD from CoCl2 and SiH4, in which the film or its face changes"], "conditions": "CoCl2 at 10 Pa for 2 s, then SiH4 at 100 Pa for 10 s, each followed by 5 s in vacuum. Single CoCl2 units are in equilibrium with larger molecules, which are taken to land as such units with no barrier.", "method": {"slab": "The slab was cut from the crystal at rev-vdW-DF2's lattice (a = 2.478, c = 4.003 Å), and is 6.0 Å thick, with its lowest 50% of atoms held. It's a magnet in rev-vdW-DF2, with up to 1.7 μB on an atom, and the learned potentials that proposed its structures take no spin.", "dft": "Plane-wave PAW DFT in our DFT code. Each adsorbed fragment and each step was calculated alone on a slab about 11 to 14 Å wide. Learned potentials proposed poses and paths, and rev-vdW-DF2 gave the structures and the adsorbates' harmonic vibrations. r²SCAN+rVV10, optB88-vdW and RPBE are single points on those. optB88-vdW is close kin to rev-vdW-DF2, so their agreement shows little. RPBE has no dispersion, and can leave a molecule unbound on those structures, which acts as a false barrier to its landing, so its kinetics means little for bulky precursors.", "network": "The steps were listed by rule: the loss of each ligand, the scissions of small fragments, chosen transfers of H and of ligands, and the ways to volatile products. A step outside that list may be faster. A metal complex or silane that any of our cycles doses is taken only in the pose in which it lands, even where a step makes it on the face. Some have a form that is lower by 0.2 to about 2 eV, so such a step can be far too slow.", "rates": "Harmonic transition-state theory, on the adsorbates' own modes less a saddle's lowest, with those under 50 cm⁻¹ raised to that, and ideal gases with their full entropy. There's no tunnelling, and equivalent paths count once. Diffusion and a molecule's landing in its adsorbed state are assumed to have no barrier. An atom joins or leaves a solid, with no barrier, as a bare adatom. On a flat face a lone one usually lies well above the solid, so the last ligand may leave more easily at a real step or island. A metal atom can also do so with one of the face's O, as at a kink, and in a further run with one halogen. Either can give etching, which may or may not be real. Where DFT's layers of a compound film's own elements, or of Al or Zn, gather into islands, atoms also pass straight between those and the solids, which can speed etching as well as growth, though a step's values are a lone adatom's. Other atoms first have to leave theirs.", "simulation": "Our own mean-field rate equations, with 15 sites a nm² and nothing fitted to measurements, ran from the clean face for up to 100 cycles. Residues can go on building up for thousands, so even a growth that isn't marked as still changing may later fall, or stop. By-products never return, one with a metal, Si or B but no C or H leaves no faster than its vapour pressure in that functional allows (where it isn't also a reactant, and the calculated solids and 100 Pa of O2 can make it up; RPBE's is often many powers of ten above the others', and can give false etching), and the face keeps its structure. In a cycle, residues stay on top and block the face, and a solid that their chemical potentials favour is only noted. The precursor was also run by itself, on the steps that all its cycles on this face share, and once more with its metal's carbides, nitrides, oxides and phosphides free to grow and one atomic layer of the film within reach. Any carbon of its own can also become graphite, with no barrier, in a third such run, and in no other. In those three its own O, and its N except on a nitride, are crowded as its other fragments are. No other solid has a surface of its own, so the model can miss the growth of an oxide that ends a real window. The cycles ended sooner only where they repeated exactly, or were very slow to integrate. Any others are marked as still changing if their deposit varied by over 5% plus 0.005 atoms a nm² in the last 30, unless they swing. A swing's mean can depend on the time steps. Si or B that nothing takes up stays adsorbed, so its dose limits itself by assumption. Bare foreign adatoms that are under 1e-20 a site name no solid, unless the face also holds islands of them, or bare carbon chains.", "crowding": "A fragment's binding weakens as in DFT's layers of it, or of one with the same two or more atoms other than H, and steeply beyond the densest, which a small cell can make too sharp for a large ligand. Any other, and NH3, is raised by the layer's spreading pressure times its van der Waals footprint, and if it's volatile by at most its binding. Any attraction in DFT's layers is left out, unless single atoms gather into islands. A gas with a calculated vapour pressure counts as volatile above 1e-4 Pa, a sharp switch that can itself start or stop the growth. Only this cycle's own layers lend their curves, so another cycle on this face may crowd the same fragment differently. A molecule that may lie on top of the layer takes almost no room, so one that evaporates slowly can pile up past a layer. A metal complex's saddle is raised as its reactants are, and any other by the mean of its two sides. There are no hydrogen bonds between unlike species, so NH3 and H2O are hindered too much. In 5678 of our rev-vdW-DF2 calculations of a fragment or a saddle in a layer of another, made after this rule was chosen, the mean rise was 0.52 eV, and 0.80 eV by this rule, whose mean error was 0.50 eV (77% of the rises' mean size). 40% of those layers were of O, CO, Cl or F, and 75% on pure metals. A full layer can jam, since a step's products need their whole size in it, which can give a false lack of growth. Growth can be very sensitive to those sizes: making one residue 7% smaller cut one cycle's a hundredfold, and giving fragments that differ only in H their own sizes, in place of one, moved some onsets by over 200 K, in several functionals alike. The model also assumes that H crowds only H, that bare metal atoms crowd only each other, that a co-reactant's own O, N, halogen, Si, B, Al or Zn species crowd only each other (but for O beside a halide or oxide precursor), and that all the rest crowd each other. In DFT's layers those groups do crowd each other. The assumption stands in for a real layer's defects and for reactions on top of it, so the groups' amounts can add up to more than a real face holds. One further run has a single group."}, "checks_against_measurements": ["This model missed our pass mark against published processes (70% of each outcome right, and temperatures within 50 K, better than guessing their median and 75% in order). So did an earlier version, whose cases guided its changes. It ran at its own doses, on flat faces, and is fitted to no case, but wasn't built blind to any. Growth counted, self-limited or not, at any temperature that the paper tried, unless one foreign solid stayed favoured. The figures are rev-vdW-DF2's. Its new cases are too few for a pass. Of 6 processes that grew the metal, it grew it in 3, but all of those are just old cases with one more dose. In 6 that grew an oxide or a nitride, it grew no metal, but nothing else either. For 7 precursors, its temperatures of decomposition were a mean 219 K from the published ones (42% of the absolute temperature; +162 K with its sign), or 120 K (23%; +40 K) if their carbon can become graphite, against 85 K for guessing their median. Many of the published ones are only upper bounds, and one is disputed. On the old cases, which are no test of the changes, it grew the metal in 19 of the 24 that did (RPBE in 4, and rev-vdW-DF2 in 2 if every adsorbate crowds every other), and wrongly in 3 of the 11 that didn't. It was off by 78 K (16%; +58 K) in 18 lowest reported temperatures of growth, against 47 K for guessing, and by 267 K (50%; +255 K) in 8 of decomposition, or 126 K (24%; +37 K) with graphite, against 86 K. Temperatures outside 50 to 650 °C count as those ends, and without graphite 9 of the 15 precursors didn't decompose below 650 °C. Most of the processes that grew the metal burn the ligands of Ru, Rh or Ir, and none confirms the model's growth from a chloride, or of a silicide or an aluminide.", "The model also missed our pass mark on published processes for Co, Cu, Ni, Pt, W and four nitrides, with no silicide or aluminide among them. They were listed beforehand, but the model was then changed after runs on closely related cycles, and a few weren't calculated. In rev-vdW-DF2 it grew the metal in 13 of 15 that did (7 if every adsorbate crowds every other, and 4 in RPBE), though two of those were only a Cu precursor's own decomposition. The count stayed at 13 until more of nitrogen's steps were added, which made it 14, but that came after these results had been seen, so the gain is no test. It grew the metal in just 2 of 12 more that had been set aside as poorer tests. It grew a conducting nitride in 2 of 10 that did, and only from 450 °C. Of 28 that gave an oxide, another nitride or nothing, it wrongly grew the conductor in 11 (4 with that crowding), and nothing in 14. With O₂ or O₃ as the only co-reactant, all 12 processes of Co, Cu, Ni and W really gave oxides, but it gave the metal in 7. It was off by a mean 122 K (23% of the absolute temperature; +89 K with its sign) in 11 lowest reported temperatures of growth, most of all on the nitrides, against 79 K for guessing their median. In 11 temperatures of decomposition, many only bounds and none on Cu or Ni, it was off by 264 K (51%; +264 K), or 135 K (26%; +84 K) with graphite, against 66 K. Those figures count as 650 °C the 2 that didn't grow below that, and the 7 that didn't decompose (1 with graphite).", "Against the tabulated enthalpies of 26 whole reactions of 12 precursors (halides, carbonyls and RuO₄), for each molecule of precursor, the mean absolute error was 1.57 eV (47% of the mean size) in rev-vdW-DF2, 1.59 (47%) in r²SCAN+rVV10, 1.94 (57%) in optB88-vdW and 1.76 (52%) in RPBE. Every one was too far uphill in every method, so the methods' spread doesn't show this error. VASP repeated three of them in all but RPBE, and was a further 0.05 to 0.36 eV uphill (2% to 13% of the error). In rev-vdW-DF2, 93 differences between them of over 0.3 eV (5.1 on average) were 15% off, and 95% had the right sign. So rev-vdW-DF2 missed our pass mark (0.5 eV and 15%). For 3 that burn two precursors' ligands, the mean absolute error was 5.53 eV (8.9% of the mean size) in rev-vdW-DF2, 4.46 (7.1%) in r²SCAN+rVV10, 5.67 (9.1%) in optB88-vdW and 4.88 (7.8%) in RPBE. So rev-vdW-DF2 missed our pass mark (the same).", "Against 15 barriers of small molecules on Ru, Rh, Ir and NiAl, derived from measurements (three are those of functionals that match molecular beams, one of them RPBE), the mean absolute error was 0.41 eV (46% of the mean size) in rev-vdW-DF2, 0.50 (55%) in r²SCAN+rVV10, 0.35 (39%) in optB88-vdW and 0.16 (18%) in RPBE. On average rev-vdW-DF2 put the 7 from the gas 0.56 eV (77%) too low, the 5 splittings on the surface 0.29 eV (31%) too low and the 3 recombinations 0.28 eV (22%) too high. In rev-vdW-DF2, 29 differences between them of over 0.2 eV (0.87 on average) were 58% off, and 86% had the right sign. So rev-vdW-DF2 missed our pass mark (0.2 eV and 25%, with differences under 50% off and 85% right in sign). RPBE met it. Trends between faces are barely tested. No measured case had a halogen, a precursor or a large ligand, or was on Mo or a silicide.", "Against 9 binding energies of H, O and small molecules on Ru, Rh and Ir, derived from measurements, the mean absolute error was 0.33 eV (29% of the mean size) in rev-vdW-DF2, 0.49 (43%) in r²SCAN+rVV10, 0.33 (29%) in optB88-vdW and 0.29 (25%) in RPBE. In rev-vdW-DF2, all of them were too strong. RPBE's error is mostly that of NH₃ and two alkanes, which it binds too weakly or not at all. In rev-vdW-DF2, 7 differences between them of over 0.2 eV (0.61 on average) were 25% off, and 100% had the right sign. So rev-vdW-DF2 missed our pass mark (0.2 eV and 25%, with differences under 50% off and 85% right in sign). Trends between faces are barely tested. No measured case had a halogen, a precursor or a large ligand, or was on Mo or a compound."], "this_network": {"fragments": 23, "steps": {"with a saddle": 11, "with no saddle on their lowest proposed path": 4, "with an estimated top": 5, "dropped, since a fragment of theirs falls apart by itself": 11}, "layers": 6}, "how_steps_are_given": "Each functional's list is the reaction energy and the barrier (electronic, in eV), and log10 of the rate constant per second at 200, 300 and 400 °C. All are for the bare face, and count from reactants that lie apart, so crowding changes them. A rate is the constant times each reactant's coverage, and a landing's is for one site at its dose's pressure. The bonds and the prefactor are rev-vdW-DF2's, and the prefactor goes with the electronic barrier at 300 °C. The lists of fastest steps rank only scissions, chosen transfers and desorption, and not additions or most other reverse steps, which may be faster.", "cycle": {"simulation": "rev-vdW-DF2's at 225 °C", "outcome": "self-limited growth", "its last cycle's balance for each Co atom, to two figures, without traces but with side reactions, which an endless supply of gas can make huge": "0.49 [CoCl2]2(g) + 0.88 SiH4(g) → Co(s) + 0.1 SiCl4(g) + 0.07 SiHCl3(g) + 0.13 SiH2Cl2(g) + 0.55 SiCl2(g) + 1.6 H2(g)", "route": "One closed route along that cycle's net flows, for one unit of Co. Others run beside it, so its net reaction needn't be the balance.", "net": {"reaction": "1/2 [CoCl2]2(g) + SiH4(g) → Co(s) + SiCl2(g) + 2 H2(g)", "electronic energy, and free energy at 200, 300 and 400 °C with each gas at 1 bar, in eV": {"rev-vdW-DF2": [-0.92, -1.78, -1.94, -2.11], "r²SCAN+rVV10": [-0.11, -0.98, -1.14, -1.3], "optB88-vdW": [-0.79, -1.65, -1.81, -1.98], "RPBE": [-0.48, -1.35, -1.51, -1.67]}, "agreement": "The functionals agree on the sign at 300 °C, where they differ by up to 0.80 eV, or 50% of its mean size.", "by_other_methods": {"about": "Enthalpy at 298 K, partly from measurement. The gases and the solid's free atoms are in each method, in Gaussians, with rev-vdW-DF2's vibrations. The atoms condense by their elements' measured enthalpies of sublimation (CRC Handbook, 2000), and a compound forms from its elements in rev-vdW-DF2. It has no spin–orbit coupling, whose lowering of a heavy atom would put deposition further downhill. No rate or simulation uses it. Against the tabulated enthalpies of 12 reductions of gaseous halides and oxides by H₂, the mean absolute error was 0.46 eV (20% of the mean size) in ωB97M-V, 0.55 (23%) in ωB97M(2) and 0.35 (15%) in CCSD(T). So ωB97M-V missed our pass mark (0.5 eV and 15%). On the 26 reactions by which the slabs' methods were checked, the mean absolute error was 0.72 eV (21% of the mean size) in ωB97M-V, 0.85 (25%) in ωB97M(2) and 0.32 (9.4%) in CCSD(T). On the 3 that burn ligands, the mean absolute error was 1.68 eV (2.7% of the mean size) in ωB97M-V, 1.68 (2.7%) in ωB97M(2) and 0.32 (2.1%) in CCSD(T) (on the 1 that gave a value). No scored case had Rh or Ir. The double hybrid ωB97M(2) can break down on Ni and Co complexes: it gives 4.0 eV for Ni(CO)4 → Ni + 4 CO, over twice CCSD(T)'s 1.9. No scored case had Co.", "enthalpy_at_25_°C_eV": {"ωB97M-V": -0.42, "ωB97M(2)": -0.19}}}, "doses": [{"dose": "CoCl2", "sum": "1/2 [CoCl2]2(g) + Si* → Co(s) + SiCl2(g)", "steps": [{"step": "[CoCl2]2(g) → 2 CoCl2*", "times": "1/2", "rev-vdW-DF2": [-5.22, 0.0, 3.7, 3.6, 3.3], "r²SCAN+rVV10": [-4.8, 0.0, 3.7, 3.5, 2.7], "optB88-vdW": [-5.14, 0.0, 3.7, 3.6, 3.1], "RPBE": [-2.94, 0.0, 3.1, 1.4, 0.1]}, {"step": "CoCl2* → CoCl* + Cl*, with no saddle by assumption", "note": "Many starts of CoCl2* fell apart as they relaxed on the learned potential PET-MAD, so the simulation lets it split and rejoin with no saddle, beside any path that has one. DFT didn't test that.", "reaction_energy_eV": {"rev-vdW-DF2": 0.04, "r²SCAN+rVV10": -0.18, "optB88-vdW": 0.05, "RPBE": -0.19}}, {"step": "CoCl* → Co* + Cl*", "rev-vdW-DF2": [-0.14, 0.14, 10.5, 10.8, 11.0], "r²SCAN+rVV10": [-0.17, 0.06, 11.4, 11.5, 11.6], "optB88-vdW": [-0.09, 0.18, 10.1, 10.4, 10.6], "RPBE": [0.21, 0.5, 6.7, 7.6, 8.3], "bonds_at_the_saddle": "Co–Cl 3.10 Å", "log10_prefactor": 12.0}, {"step": "Cl* + Si* → SiCl*", "rev-vdW-DF2": [0.11, 0.57, 7.0, 8.0, 8.8], "r²SCAN+rVV10": [0.19, 0.63, 6.3, 7.5, 8.3], "optB88-vdW": [0.08, 0.55, 7.2, 8.2, 8.9], "RPBE": [-0.31, 0.44, 8.4, 9.2, 9.8], "bonds_at_the_saddle": "Si–Cl 2.42 Å", "log10_prefactor": 13.1}, {"step": "SiCl* + Cl* → SiCl2*", "rev-vdW-DF2": [0.6, 0.71, 5.3, 6.6, 7.5], "r²SCAN+rVV10": [0.6, 0.74, 4.9, 6.3, 7.3], "optB88-vdW": [0.56, 0.68, 5.6, 6.8, 7.7], "RPBE": [0.45, 0.64, 6.0, 7.2, 8.0], "bonds_at_the_saddle": "Si–Cl 2.44 Å", "log10_prefactor": 12.8}, {"step": "SiCl2* → SiCl2(g)", "rev-vdW-DF2": [2.72, 2.72, -11.5, -6.6, -3.2], "r²SCAN+rVV10": [2.99, 2.99, -14.3, -9.0, -5.3], "optB88-vdW": [2.66, 2.66, -10.8, -6.1, -2.8], "RPBE": [1.86, 1.86, -2.2, 1.0, 3.2], "log10_prefactor": 17.3}, {"step": "Co* → Co(s)", "reaction_energy_eV": {"rev-vdW-DF2": -1.03, "r²SCAN+rVV10": -0.95, "optB88-vdW": -0.98, "RPBE": -0.94}}]}, {"dose": "SiH4", "sum": "SiH4(g) → 2 H2(g) + Si*", "steps": [{"step": "SiH4(g) → SiH4*", "rev-vdW-DF2": [-1.9, 0.0, 5.2, 5.1, 5.1], "r²SCAN+rVV10": [-2.02, 0.0, 5.2, 5.1, 5.1], "optB88-vdW": [-1.65, 0.0, 5.2, 5.1, 5.1], "RPBE": [-1.03, 0.0, 5.2, 5.1, 5.1]}, {"step": "SiH4* → SiH* + 3 H*, with no saddle by assumption", "note": "Many starts of SiH4* fell apart as they relaxed on the learned potential PET-MAD, so the simulation lets it split and rejoin with no saddle, beside any path that has one. DFT didn't test that.", "reaction_energy_eV": {"rev-vdW-DF2": -0.74, "r²SCAN+rVV10": -0.64, "optB88-vdW": -0.73, "RPBE": -0.69}}, {"step": "SiH* → Si* + H*", "rev-vdW-DF2": [-0.16, 7.9, 8.8, 9.5], "r²SCAN+rVV10": [-0.1, 0.5, 8.0, 8.9, 9.6], "optB88-vdW": [-0.11, 7.9, 8.8, 9.5], "RPBE": [0.01, 0.55, 7.5, 8.5, 9.2], "bonds_at_the_saddle": "Si–H 1.54 Å", "log10_prefactor": 13.3}, {"step": "2 H* → H2*, with no saddle by assumption", "times": "2", "note": "Many starts of H2* fell apart as they relaxed on the learned potential PET-MAD, so the simulation lets it split and rejoin with no saddle, beside any path that has one. DFT didn't test that.", "reaction_energy_eV": {"rev-vdW-DF2": 0.81, "r²SCAN+rVV10": 0.94, "optB88-vdW": 0.78, "RPBE": 0.78}}, {"step": "H2* → H2(g)", "times": "2", "rev-vdW-DF2": [0.29, 0.29, 11.6, 12.0, 12.3], "r²SCAN+rVV10": [0.34, 0.34, 11.0, 11.6, 11.9], "optB88-vdW": [0.22, 0.22, 12.4, 12.7, 12.9], "RPBE": [0.02, 0.02, 13.0, 13.1, 13.1], "log10_prefactor": 14.6}]}]}, "competing_reactions": {"fastest_steps_of_each_reactant_and_ligand": {"CoCl2*": [{"step": "CoCl2* → CoCl* + Cl*, with no saddle by assumption", "values": "as above"}, {"step": "CoCl2* → CoCl* + Cl*", "rev-vdW-DF2": [0.04, 0.23, 10.1, 10.5, 10.9], "r²SCAN+rVV10": [-0.18, 0.1, 11.5, 11.7, 11.8], "optB88-vdW": [0.05, 0.25, 9.9, 10.4, 10.7], "RPBE": [-0.19, 0.29, 9.6, 10.1, 10.5], "bonds_at_the_saddle": "Co–Cl 2.83 Å", "log10_prefactor": 12.6}, {"step": "CoCl2* + Si* → CoCl* + SiCl*", "note": "Its top is the highest of several saddles.", "rev-vdW-DF2": [0.14, 0.38, 9.1, 9.8, 10.3], "r²SCAN+rVV10": [0.01, 0.09, 12.1, 12.3, 12.4], "optB88-vdW": [0.13, 0.41, 8.8, 9.6, 10.1], "RPBE": [-0.5, 0.15, 11.5, 11.8, 12.0], "bonds_at_the_saddle": "Co–Cl 4.01 Å, Cl–Si 2.07 Å", "log10_prefactor": 13.1}, {"step": "CoCl2* → CoCl2(g)", "rev-vdW-DF2": [3.39, 3.39, -18.4, -12.3, -8.0], "r²SCAN+rVV10": [3.11, 3.11, -15.4, -9.8, -5.9], "optB88-vdW": [3.31, 3.31, -17.6, -11.6, -7.4], "RPBE": [1.99, 1.99, -3.5, 0.0, 2.5], "log10_prefactor": 17.5}], "SiH4*": [{"step": "SiH4* → SiH* + 3 H*, with no saddle by assumption", "values": "as above"}, {"step": "SiH4* → SiH4(g)", "rev-vdW-DF2": [1.9, 1.9, -5.7, -2.1, 0.3], "r²SCAN+rVV10": [2.02, 2.02, -7.0, -3.2, -0.6], "optB88-vdW": [1.65, 1.65, -3.0, 0.1, 2.2], "RPBE": [1.03, 1.03, 3.6, 5.5, 6.8], "log10_prefactor": 14.5}]}, "the_precursor_alone": {"about": "One dose and purge of the precursor on the clean face at 400 °C, in rev-vdW-DF2's simulation.", "gases_given_off_less_taken_up_per_nm2": {"CoCl2(g)": -11, "Cl2(g)": 9.1, "[CoCl2]2(g)": -1.3}, "left_on_each_nm2": {"Cl*": 8.2}, "doubt": "For its gases to leave at 400 °C, the model's crowding has to weaken their binding: Cl2's by at least 2.4 eV. On a real face they may stay, or react in another way.", "one_of_its_routes": "CoCl2(g) → Co(s) + Cl2(g)", "steps": [{"step": "CoCl2(g) → CoCl2*", "rev-vdW-DF2": [-3.39, 0.0, 1.3, 2.7, 3.5], "r²SCAN+rVV10": [-3.11, 0.0, 2.1, 3.2, 3.7], "optB88-vdW": [-3.31, 0.0, 1.7, 3.0, 3.6], "RPBE": [-1.99, 0.0, 3.7, 3.8, 3.8]}, {"step": "CoCl2* → CoCl* + Cl*, with no saddle by assumption", "values": "as above"}, {"step": "CoCl* → Co* + Cl*", "values": "as above"}, {"step": "2 Cl* → Cl2(g)", "note": "No minimum was found for Cl2*, whose pieces stand for it.", "rev-vdW-DF2": [4.75, 4.75, -34.1, -25.4, -19.3], "r²SCAN+rVV10": [5.43, 5.43, -41.4, -31.4, -24.5], "optB88-vdW": [4.73, 4.73, -33.9, -25.2, -19.2], "RPBE": [3.79, 3.79, -23.9, -17.0, -12.2], "log10_prefactor": 16.3}, {"step": "Co* → Co(s)", "values": "as above"}]}, "by_thermodynamics": {"about": "Each reactant's most favourable overall reaction by itself or with the film, whatever its rate, among the calculated solids and this network's gases, by rev-vdW-DF2's free energy at 300 °C.", "CoCl2": {"reaction": "[CoCl2]2(g) → 2 CoCl2(s)", "electronic energy, and free energy at 200, 300 and 400 °C with each gas at 1 bar, in eV": {"rev-vdW-DF2": [-2.24, -1.0, -0.76, -0.52], "r²SCAN+rVV10": [-3.19, -1.95, -1.71, -1.47], "optB88-vdW": [-2.57, -1.34, -1.09, -0.85], "RPBE": [-0.48, 0.75, 1.0, 1.24]}, "agreement": "The functionals disagree on the sign at 300 °C, where they differ by up to 2.71 eV, or 238% of its mean size."}, "SiH4": {"reaction": "2 Co(s) + SiH4(g) → Co2Si(s) + 2 H2(g)", "electronic energy, and free energy at 200, 300 and 400 °C with each gas at 1 bar, in eV": {"rev-vdW-DF2": [-1.54, -2.03, -2.12, -2.22], "r²SCAN+rVV10": [-1.23, -1.73, -1.82, -1.91], "optB88-vdW": [-1.3, -1.8, -1.89, -1.98], "RPBE": [-1.2, -1.69, -1.78, -1.87]}, "agreement": "The functionals agree on the sign at 300 °C, where they differ by up to 0.34 eV, or 18% of its mean size."}}, "decomposition_in_the_gas": {"method": "Single points in Gaussian bases in our DFT code, on PBE0-D3(BJ) structures, for the single steps that a search with the learned potential OrbMol-v2 found likeliest. Saddles have transition-state theory's rates, and bonds that break without one a ceiling, from rejoining at every collision. The rates are for 10 Pa of the vapour in 100 Pa of N2, and are forward ones alone, so less is lost where the products rejoin. Surfaces, chains and routes of several steps aren't counted, and can be far faster. Against 5 measured rates of silanes' and aluminium alkyls' eliminations at high pressure, the rates were off by a mean factor of 18.1 in ωB97M-V, 19.8 in PBE0-D3(BJ) and 86.0 in r²SCAN-D4. As free-energy barriers, in ωB97M-V, 8 differences between them of over 0.2 eV (0.68 on average) were 29% off, and 100% had the right sign. So ωB97M-V missed our pass mark (tenfold, with differences under 50% off and 85% right in sign). No transition metal's rate was checked, nor the slowing at low pressure. These rates aren't in the simulation.", "CoCl2": {"fastest_at_400_°C": "CoCl2 → CoCl + Cl", "doubts": ["The splitting of Co2Cl4 isn't counted as decomposition. In ωB97M-V, under 0.1% of the formula units in 10 Pa are single CoCl2 at 100 °C, and 99.2% at 400 °C. The total lacks their reactions with each other, and the oligomers' own channels."], "log10 of a ceiling on the calculated channels' forward rate per second at 200, 300 and 400 °C": {"ωB97M-V": [-34.8, -26.1, -20.5], "PBE0-D3(BJ)": [-35.9, -26.8, -21.1], "r²SCAN-D4": [-36.8, -27.6, -21.7], "ωB97M(2)": [-34.3, -25.6, -20.1], "CCSD(T)": [-36.7, -27.6, -21.9]}}, "SiH4": {"fastest_at_400_°C": "SiH4 → SiH2 + H2", "doubts": ["This molecule is one of the check's. At 837 °C and high pressure, ωB97M-V's rate for single molecules is 7.4 times too slow."], "log10 of the calculated channels' forward rate per second at 200, 300 and 400 °C": {"ωB97M-V": [-13.9, -9.4, -6.3], "PBE0-D3(BJ)": [-14.8, -10.2, -6.9], "r²SCAN-D4": [-15.2, -10.5, -7.2], "ωB97M(2)": [-14.9, -10.2, -7.0], "CCSD(T)": [-14.4, -9.8, -6.7]}}}}, "simulated_growth": {"about": "Simulated every 25 °C. Growth is the metal's atoms a nm² in the last cycle, and counts from 0.15. It's unlimited, as in chemical vapour deposition, if it's over 30 or if a dose of the precursor by itself still deposits over a quarter as much after 200 to 1,900 s of it, on the shared steps, which lack any traps or routes that this cycle's add. That deposit may then still be changing, by tenfold or more. What one reactant deposits otherwise is named at about that share, and etching is a net loss of the metal. Such rates assume an endless supply of gas. Self-limited growth needn't be saturated, since the cycle may clear the residues that stop a reactant by itself. A window is where growth is self-limited, the metal's share of the deposit is within 9 at.% of the film's, the precursor doesn't go on depositing with its residues, and no foreign solid is named. One is named only if it's favoured at the end of every dose (in unlimited growth, of the precursor's), among the elements and the incomplete set of compounds, nearly all binary, that were calculated. The face also has to hold over one atom a nm² of each of its foreign elements, even if only in whole ligands, so a solid may be favoured within a window too. Of several, the one that gains most for each of its atoms is named, though another may be more stable. Where the cycles swing, and no solid passes that test in all of them, one that passes it in over half of them is named. All four functionals put every checked deposition from a halide, a carbonyl or RuO4 too far uphill, by about half of its enthalpy's mean size, so a lack of growth, or etching, may be false even where they agree.", "doubt": "For this halide the functionals may err downhill. rev-vdW-DF2's enthalpy of 1/2 [CoCl2]2(g) → Co(s) + Cl2(g) at 25 °C is 0.99 eV, 40% under ωB97M-V's 1.66 (which uses the metal's measured sublimation), and optB88-vdW's is near it. So their growth, above all by the precursor alone, may be false or begin too cold. In rev-vdW-DF2 CoCl2's dose is over 10,000 times its vapour pressure at 50 to 225 °C, so it would probably just condense there. The model doesn't let it, so any growth there may be false. At 75 °C in RPBE the cycles don't settle, but swing, and their mean is given. Such swings need the model's uniform layer, and may not be real.", "rev-vdW-DF2": {"°C": [100, 150, 200, 250, 300, 350, 400], "Co in a cycle": [26, 26, 25, 24, 24, 27, 34], "Co from the precursor alone": [0, 0, 0, 0.024, 0.23, 1.8, 9.1]}, "r²SCAN+rVV10": {"outcomes": {"50 to 150 °C": "no growth of Co, with solid Si favoured", "175 °C": "self-limited growth, with solid Si favoured", "200 to 650 °C": "self-limited growth"}, "°C": [100, 150, 200, 250, 300, 350, 400], "Co in a cycle": [0, 0.034, 26, 25, 24, 24, 25], "Co from the precursor alone": [0, 0, 0, 0, 0, 0, 0], "at_150_°C_where_the_cycles_give_no_growth": {"left_on_each_nm2": {"Si*": 19, "Cl*": 9.3, "H*": 0.16}, "most_limiting_step": "Cl* + Si* → SiCl*, in the dose and purge of SiH4. Its barrier on the bare face is 0.63 eV. Made ten times faster both ways, it raises the growth a few cycles later from 0.034 to 0.64, the most of 7 tried that pile up no residue. Over the last 20 of 200 more cycles the mean growth is 0.64 with that haste, and 0.034 without."}}, "optB88-vdW": {"outcomes": {"50 °C": "self-limited growth, with solid Co2Si favoured", "75 to 500 °C": "self-limited growth", "525 to 650 °C": "unlimited growth"}, "°C": [100, 150, 200, 250, 300, 350, 400], "Co in a cycle": [23, 23, 23, 23, 24, 26, 28], "Co from the precursor alone": [0, 0, 0, 0.0066, 0.057, 0.33, 1.0]}, "RPBE": {"outcomes": {"50 °C": "no growth of Co, with solid Si favoured", "75 to 650 °C": "self-limited growth"}, "°C": [100, 150, 200, 250, 300, 350, 400], "Co in a cycle": [22, 22, 19, 20, 21, 21, 21], "Co from the precursor alone": [0, 0, 0, 0, 0, 0, 0], "where_the_layer_swings_from_cycle_to_cycle_so_that_the_last_ones'_mean_is_given": "75 °C", "at_50_°C_where_the_cycles_give_no_growth": {"left_on_each_nm2": {"Si*": 19, "Cl*": 7.8}, "most_limiting_step": "Cl* + Si* → SiCl*, in the dose and purge of SiH4. Its barrier on the bare face is 0.44 eV. Made ten times faster both ways, it raises the growth a few cycles later from 0.0044 to 0.07, the most of 9 tried that pile up no residue. Over the last 20 of 200 more cycles the mean growth is 0.31 with that haste, and 0.0044 without."}}, "rev-vdW-DF2, if every adsorbate crowds every other": {"50 to 325 °C": "no growth of Co, with solid CoSi favoured", "350 to 375 °C": "self-limited growth", "400 to 650 °C": "unlimited growth"}, "rev-vdW-DF2, if a metal atom can join or leave the film with one halogen, as at a kink": {"50 to 350 °C": "self-limited growth", "375 to 650 °C": "unlimited growth"}}, "one_simulated_cycle": {"about": "Cycle 9 of rev-vdW-DF2's simulation at 225 °C, on each nm². Only the largest amounts are given.", "doses": [{"dose": "CoCl2", "gases_given_off_less_taken_up": {"SiCl2(g)": 13, "[CoCl2]2(g)": -12, "SiCl4(g)": 2.5, "CoCl2(g)": -0.24}, "left_after_its_purge": {"Cl*": 9.3, "SiCl3*": 3.3}}, {"dose": "SiH4", "gases_given_off_less_taken_up": {"H2(g)": 38, "SiH4(g)": -22, "SiH2Cl2(g)": 3.1, "SiHCl3(g)": 1.7, "SiH3Cl(g)": 0.75, "SiCl2(g)": 0.17}, "left_after_its_purge": {"Si*": 19, "Cl*": 6.8}}]}, "simulated_window_up_to_400_°C": {"rev-vdW-DF2": "75 to 375 °C", "r²SCAN+rVV10": "200 to 400 °C", "optB88-vdW": "75 to 400 °C", "RPBE": "75 to 400 °C", "agreement": "All have one, and share 200 to 375 °C.", "rev-vdW-DF2, if every adsorbate crowds every other": "350 to 375 °C", "rev-vdW-DF2, if a metal atom can join or leave the film with one halogen, as at a kink": "50 to 350 °C", "caveat": "Within rev-vdW-DF2's window, a long dose of the precursor by itself favours solid CoCl2. So it would condense at this pressure.", "solids_within_a_cycle": "At 225 °C rev-vdW-DF2 favours solid CoCl2 after CoCl2, by 0.03 eV an atom; and Si after SiH4, by 2.04 eV an atom. The model keeps such atoms on top, for another dose to remove, so a real film may be less pure, or that solid.", "self-limited growth, without the window's other conditions": {"rev-vdW-DF2": "50 to 375 °C", "r²SCAN+rVV10": "175 to 400 °C", "optB88-vdW": "50 to 400 °C", "RPBE": "75 to 400 °C"}}}